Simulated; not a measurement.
{"series": "Loss of Et from BiEtₙ as a radical, in the gas", "what_changes": "the number of ligands, n", "about": "These values are gathered from the members' own records, and the series may have further members that aren't given here. A pair of members is compared in the methods that have both. The methods disagree on it if two put it in opposite orders, each by more than any stated margin, and it's otherwise too close to tell if one is within that margin. Signs are counted likewise. A percentage is null where the mean size is within the margin. Agreement between methods doesn't show that they're right.", "quantities": [{"quantity": "the reaction's enthalpy at 298 K, in kJ/mol", "methods_and_checks": ["Single points, in Gaussian bases, on PBE0-D3(BJ) structures, with shared vibrational and spin–orbit terms. CCSD(T) is in a triple-zeta basis, with MP2's correction to quadruple zeta. A member may never have been made. The check that follows covers only the members that are marked as within it. On 36 measured main-group bond enthalpies (nearly all to H, halogens or alkyls, and none of them to Ga or In), ωB97M-V is off by a mean of 10 kJ/mol (3.1%), and passes the marks that were set beforehand."], "members": [{"member": "BiEt3", "ωB97M-V": 198.0, "PBE0-D3(BJ)": 193.5, "r²SCAN-D4": 177.6, "ωB97M(2)": 205.8, "CCSD(T)": 203.3}, {"member": "BiEt2", "ωB97M-V": 155.0, "PBE0-D3(BJ)": 150.8, "r²SCAN-D4": 135.1, "ωB97M(2)": 159.6, "CCSD(T)": 156.3}, {"member": "BiEt", "ωB97M-V": 151.6, "PBE0-D3(BJ)": 150.9, "r²SCAN-D4": 136.9, "ωB97M(2)": 154.9, "CCSD(T)": 149.9}], "agreement": {"margin": 4.0, "all methods": {"on_each_member's_sign": {"agree": 3, "disagree": 0}, "on_each_pair's_order": {"agree": 2, "disagree": 0, "too_close_to_tell": 1}}, "PBE0-D3(BJ) against ωB97M-V": {"on_each_member's_sign": {"agree": 3, "disagree": 0}, "on_each_pair's_order": {"agree": 2, "disagree": 0, "too_close_to_tell": 1}, "mean_difference": -3.13, "mean_absolute_difference_as_percent_of_the_mean_size": 1.9, "mean_absolute_difference_in_changes_between_members_as_percent_of_their_mean_size": 8.2}, "r²SCAN-D4 against ωB97M-V": {"on_each_member's_sign": {"agree": 3, "disagree": 0}, "on_each_pair's_order": {"agree": 2, "disagree": 0, "too_close_to_tell": 1}, "mean_difference": -18.3, "mean_absolute_difference_as_percent_of_the_mean_size": 10.9, "mean_absolute_difference_in_changes_between_members_as_percent_of_their_mean_size": 12.3}, "ωB97M(2) against ωB97M-V": {"on_each_member's_sign": {"agree": 3, "disagree": 0}, "on_each_pair's_order": {"agree": 2, "disagree": 0, "too_close_to_tell": 1}, "mean_difference": 5.23, "mean_absolute_difference_as_percent_of_the_mean_size": 3.1, "mean_absolute_difference_in_changes_between_members_as_percent_of_their_mean_size": 9.7}, "CCSD(T) against ωB97M-V": {"on_each_member's_sign": {"agree": 3, "disagree": 0}, "on_each_pair's_order": {"agree": 2, "disagree": 0, "too_close_to_tell": 1}, "mean_difference": 1.63, "mean_absolute_difference_as_percent_of_the_mean_size": 1.6, "mean_absolute_difference_in_changes_between_members_as_percent_of_their_mean_size": 15.1}}}, {"quantity": "the length of the bond that breaks, in Å", "methods_and_checks": ["Relaxed in PBE0-D3(BJ), in the DFT code. On 33 measured gas-phase bond lengths, PBE0-D3(BJ) is off by a mean of 0.009 Å (0.5%), and passes the marks that were set beforehand."], "members": [{"member": "BiEt3", "PBE0-D3(BJ)": 2.27}, {"member": "BiEt2", "PBE0-D3(BJ)": 2.269}, {"member": "BiEt", "PBE0-D3(BJ)": 2.271}]}]}